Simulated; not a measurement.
{"formula": "ZrW2O8", "space_group": "Pmn2_1", "property": "dielectric response", "method": {"name": "r²SCAN perturbation theory, at 0 K", "program": "dft", "known_error": "In our tests against measurements, in r²SCAN, electronic permittivities under 5, in transition metals' compounds, were typically 10% off (4 crystals), and static ones under 20 were 4% off (85, mostly measured at room temperature)."}, "notes": ["The indices and the reflectance, at normal incidence, hold well below the gap and above the vibrations, and the polarisability is by Clausius and Mossotti's relation. A single permittivity is a mean over directions, and the single index and the reflectance follow from the mean electronic permittivity. The principal indices are listed lowest first, and the birefringence is their spread.", "Tensors have x along a and y in the plane of a and b, and a Born tensor is that of the atom at its site's listed position, with a row for each direction of the field. An element's sites are numbered in the structure's order.", "The listed frequencies are harmonic, at Γ and transverse, with each degenerate set given once. Stability away from Γ wasn't calculated.", "The static permittivity is for a cell that keeps its shape, so it leaves out any part from a piezoelectric strain.", "The values leave out spin–orbit coupling.", "The remaining notes are on the crystal's structure and ground state.", "In a wide-gap oxide of Ti, V, Nb, Ta, Mo or W, the gap in r²SCAN is typically 0 to 15% below the measured edge of absorption, by our tests."], "values": {"static_permittivity": 10.2, "electronic_permittivity": 3.31, "ionic_permittivity": 6.86, "refractive_index": 1.82, "principal_refractive_indices": [1.798, 1.821, 1.838], "birefringence": 0.04, "reflectance_below_the_gap": 0.084, "electronic_polarisability_Å3_per_formula_unit": 20.7, "static_permittivity_tensor": [[10.8, 0, 0], [0, 9.13, 0], [0, 0, 10.5]], "electronic_permittivity_tensor": [[3.38, 0, 0], [0, 3.23, 0], [0, 0, 3.32]], "born_charges_e": [{"site": "Zr", "mean": 7.01, "tensor": [[7.72, 0, 0], [0, 6.21, -0.71], [0, 0.52, 7.1]]}, {"site": "W1", "mean": 4.55, "tensor": [[4.64, 0, 0], [0, 4.56, -0.75], [0, -0.54, 4.44]]}, {"site": "W2", "mean": 5.13, "tensor": [[4.94, 0, 0], [0, 5.24, -0.19], [0, -0.46, 5.2]]}, {"site": "O1", "mean": -2.17, "tensor": [[-0.84, 0, 0], [0, -1.02, 1.34], [0, 1.09, -4.64]]}, {"site": "O2", "mean": -1.62, "tensor": [[-0.57, 0, 0], [0, -2.76, -1.49], [0, -1.39, -1.53]]}, {"site": "O3", "mean": -2.51, "tensor": [[-0.72, 0, 0], [0, -2.78, 2.19], [0, 2.2, -4.04]]}, {"site": "O4", "mean": -1.2, "tensor": [[-0.79, 0, 0], [0, -1.55, -0.78], [0, -0.72, -1.26]]}, {"site": "O5", "mean": -2.35, "tensor": [[-3.78, -1.51, -1.66], [-1.37, -1.61, -0.53], [-1.52, -0.58, -1.65]]}, {"site": "O6", "mean": -2.24, "tensor": [[-3.41, 2.01, -0.73], [2.06, -2.34, 0.67], [-0.89, 0.85, -0.99]]}], "infrared_active_frequencies_cm-1": [48, 60, 72, 73, 76, 77, 95, 104, 115, 139, 145, 161, 186, 200, 201, 218, 228, 246, 270, 285, 287, 289, 293, 307, 309, 316, 322, 322, 337, 337, 346, 379, 381, 397, 400, 400, 727, 730, 753, 795, 799, 860, 871, 902, 935, 999, 1019, 1027, 1031, 1037], "permittivity_that_each_adds": [0.02, 0.16, 0.02, 0.29, 0.34, 0.11, 0.05, 0.21, 0.07, 0.04, 0.19, 0.03, 0.47, 0.51, 0.41, 0.0, 0.01, 0.78, 0.44, 0.1, 0.14, 0.1, 0.01, 0.0, 0.01, 0.01, 0.19, 0.0, 0.05, 0.01, 0.04, 0.21, 0.11, 0.07, 0.01, 0.08, 0.35, 0.47, 0.3, 0.17, 0.14, 0.01, 0.09, 0.03, 0.03, 0.0, 0.0, 0.0, 0.0, 0.0], "other_optical_frequencies_cm-1": [22, 57, 98, 164, 179, 187, 224, 277, 299, 337, 390, 736, 792], "highest_polar_longitudinal_frequency_cm-1": 1037}, "measured": ["Measured on Zr(WO4)2 (P213): highest zone-centre phonon 1030 cm⁻¹ (powder, 298 K, Raman)."], "structure": {"cell": {"a": 5.931, "b": 7.301, "c": 9.2}, "sites": [["Zr", "2a", 0, 0.2382, 0], ["W", "2a", 0, 0.0837, 0.4043], ["W", "2a", 0, 0.5363, 0.67], ["O", "2a", 0, 0.1288, 0.2139], ["O", "2a", 0, 0.2867, 0.5027], ["O", "2a", 0, 0.3404, 0.7933], ["O", "2a", 0, 0.7151, 0.7906], ["O", "4b", 0.2433, 0.4191, 0.0697], ["O", "4b", 0.2427, 0.9506, 0.4508]], "relaxed_in": "r²SCAN", "starting_structure": "a guess, made by putting other elements into another crystal's structure, and relaxing or resizing it with learned potentials"}, "ground_state": {"method": "r²SCAN", "program": "dft", "energy_above_hull_meV_per_atom": 46, "magnetic_order": "none"}, "notes_on_the_results": {"notes": ["Of the 6.86 that the ions add to the mean permittivity, 0.78 comes from the vibration at 246 cm⁻¹ (kinetic energy 53% O and 44% Zr). The lowest vibration that adds 0.1 or more is at 60 cm⁻¹ (68% W, 19% O and 13% Zr), and adds 0.16. The polar vibrations' mean frequency, weighted by what each adds and taken over inverse squares, is 153 cm⁻¹.", "The lowest optical vibration's kinetic energy is 59% W and 33% O, and the highest one's 99% O."]}, "run_times": {"this_property": ["r²SCAN DFPT Γ-point phonons, permittivity and Born charges with their ground state (22 atoms, 24 k-points, further k-points of its own for the field's response): 2.2 min on 16 vCPUs (Intel Xeon)."]}}